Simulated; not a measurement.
{"fragment": "Si(CH3)(OC(CH3)(CHC(CH3)(O)))", "formula": "SiC6H10O2", "face": "Ni(111)", "about": "Part of a network of reactions for the thermal atomic layer deposition of Ni on itself. The slab was cut from the crystal at rev-vdW-DF2's lattice (a = 3.497 Å), and is 6.1 Å thick, with its lowest 50% of atoms held. It's a magnet in rev-vdW-DF2, with up to 0.7 μB on an atom, and the learned potentials that proposed its structures take no spin. In rev-vdW-DF2's tests of this slab with Cl, CO and an adatom, a finer k-mesh than the energies' moved an energy of adsorption by up to 0.01 eV (0.8%), a wider cell (where the site was the same) by 0.007 eV (0.4%), and more held layers by 0.01 eV (0.6%), where the percentages are of those energies' mean size. r²SCAN+rVV10 makes the clean slab a stronger magnet than rev-vdW-DF2 does (0.81 μB an atom against 0.65), and can stand apart on it: counted from CH₄ and H₂, it puts a C atom 0.48 eV higher, against at most 0.13 on the pure metals without spin.", "method": "Plane-wave PAW DFT. rev-vdW-DF2 made the structures and vibrations, from starts that learned potentials proposed, and r²SCAN+rVV10, optB88-vdW and RPBE are single points on those structures. optB88-vdW is close kin to rev-vdW-DF2, so their agreement shows little, and RPBE has no dispersion, so it binds large fragments too weakly. A star marks what is adsorbed. Each fragment is alone in its cell on a clean face, where a film that grows is crowded and rough. Energies are electronic, with no zero-point energy unless they say so. The slab is Ni64, with its lowest 32 atoms held, in a cell of 0.85 nm² by 22.5 Å, with a dipole correction. Its k-mesh is 2×2 shifted for structures and 3×3 shifted for energies, which are extrapolated from a Gaussian smearing of 0.2 eV. Each energy had a search for lower electronic states. rev-vdW-DF2's also tested for a magnet, and the other methods have spin only where it found one. Free molecules and solids were relaxed in rev-vdW-DF2 too, in cells and meshes of their own, and each method has one cutoff for them and the slab. Atoms count as bonded within 1.22 times the sum of their covalent radii plus 0.1 Å, and hollows of different stacking aren't told apart. Wavenumbers are with the slab held still, so by the reduced mass the stretch of a bond to one of its atoms is too low, by up to about half where that atom is much the lighter.", "search": "The learned potential PET-MAD relaxed 112 starts, which were made by docking it at random sites. It then tried 96 changes to the lowest. Another learned potential relaxed 144 more starts. DFT relaxed 5 of the proposed structures.", "known_errors": ["Against 9 binding energies of H, O and small molecules on Ru, Rh and Ir, derived from measurements, the mean absolute error was 0.33 eV (29% of the mean size) in rev-vdW-DF2, 0.49 (43%) in r²SCAN+rVV10, 0.33 (29%) in optB88-vdW and 0.29 (25%) in RPBE. In rev-vdW-DF2, all of them were too strong. RPBE's error is mostly that of NH₃ and two alkanes, which it binds too weakly or not at all. In rev-vdW-DF2, 7 differences between them of over 0.2 eV (0.61 on average) were 25% off, and 100% had the right sign. So rev-vdW-DF2 missed our pass mark (0.2 eV and 25%, with differences under 50% off and 85% right in sign). Trends between faces are barely tested. No measured case had a halogen, a precursor or a large ligand, or was on Mo or a compound.", "A random 75 early fragments were searched again, about three times as hard and from another seed. In rev-vdW-DF2 that found a state over 0.1 eV lower (3% of a mean formation energy) in 6 of them, by at most 0.8 eV. The larger ones among them had had about 50 to 65 starts on PET-MAD, where later ones have 112."], "first_starts_that_became_something_else_on_PET-MAD": {"cyclo[C(CH3)CHC(CH3)OSi(CH3)O]*": 12}, "formation_energy_eV": {"reaction": "6 CH4(g) + SiH4(g) + 2 H2O(g) → Si(CH3)(OC(CH3)(CHC(CH3)(O)))* + 11 H2(g)", "rev-vdW-DF2": 2.7, "r²SCAN+rVV10": 3.08, "optB88-vdW": 2.63, "RPBE": 6.1, "range": "3.47 eV, 96% of their mean size (0.45 eV without RPBE)", "signs": "agree"}, "in_rev-vdW-DF2": {"bonded": "Si to 3 Ni; C to 1 Ni (×2); C to 2 Ni; O to 2 Ni", "bonds_to_the_slab_Å": {"Si5–Ni(s)": [2.21, 2.26, 2.52], "C7–Ni(s)": [2.02], "C12–Ni(s)": [2.19, 2.27], "C14–Ni(s)": [1.99], "O19–Ni(s)": [2.01, 2.05]}, "own_bonds_Å": {"C1–Si5": 1.88, "Si5–O6": 1.7, "O6–C7": 1.39, "C7–C8": 1.51, "C7–C12": 1.45, "C12–C14": 1.46, "C14–C15": 1.51, "C14–O19": 1.35}, "bader_charge_e": -0.14, "bader_charges_e": {"C1": -0.71, "Si5": 1.81, "O6": -1.31, "C7": 0.44, "C8": 0.02, "C12": -0.13, "C14": 0.51, "C15": 0.02, "O19": -1.04}, "work_function_eV": {"clean": 5.33, "with_it": 4.27}, "d_band_centre_of_the_bonded_atoms_when_clean_eV": -1.46, "moment_of_the_cell_μB": {"clean": 41.45, "with_it": 39.23}, "largest_move_of_a_slab_atom_Å": 0.23, "wavenumbers_cm-1": "74 89 96 114 122 157 159 183 199 208 219 225 243 257 283 318 369 400 433 463 526 589 680 697 706 776 784 854 886 956 978 986 998 1080 1156 1209 1218 1234 1338 1341 1351 1383 1392 1402 1406 1417 1420 2899 2901 2927 2948 2963 3005 3009 3019 3020 3049", "poses_and_their_eV_above_it_on_the_structures_mesh": [["Si to 3 Ni; C to 1 Ni (×2); C to 2 Ni; O to 2 Ni", 0.0], ["Si to 3 Ni; C to 1 Ni (×3); O to 2 Ni", 0.17], ["Si to 4 Ni; C to 1 Ni (×2); O to 1 Ni", 0.38]], "structure_Å": "C1 0.00 0.00 3.20; H2 0.34 0.77 3.91; H3 0.87 -0.55 2.80; H4 -0.65 -0.71 3.74; Si5 -1.00 0.80 1.82; O6 -2.16 1.58 2.78; C7 -3.06 2.48 2.23; C8 -2.82 3.85 2.83; H9 -2.85 3.73 3.93; H10 -3.55 4.60 2.53; H11 -1.81 4.20 2.56; C12 -4.39 1.94 2.00; H13 -4.51 0.91 2.35; C14 -5.63 2.71 1.97; C15 -6.75 2.30 2.89; H16 -7.71 2.70 2.54; H17 -6.83 1.20 2.96; H18 -6.55 2.70 3.90; O19 -5.61 4.03 1.64; Ni(s) -0.64 2.15 0.04; Ni(s) 0.57 0.02 0.01; Ni(s) -1.92 -0.02 -0.01; Ni(s) -3.13 2.19 0.23; Ni(s) -5.62 2.07 0.09; Ni(s) -6.85 4.31 0.09; Ni(s) -4.38 4.36 0.03"}, "run_times": ["a search for a fragment's poses with the learned potential PET-MAD (83 atoms): 963 s on 16 vCPUs (Intel Xeon).", "relaxations with a learned potential, and not DFT (83 atoms): 28 s on one shared H100.", "rev-vdW-DF2 relaxation of a slab, 6 runs (64 to 83 atoms): 78 to 1,254 s each on 16 vCPUs (AMD EPYC, Intel Xeon).", "rev-vdW-DF2 single point on a slab, with a search for lower electronic states, 3 runs (64 to 83 atoms): 145 to 246 s each on 16 vCPUs (AMD EPYC, Intel Xeon).", "r²SCAN+rVV10 single point on a slab, with a search for lower electronic states, 2 runs (64 to 83 atoms): 464 to 550 s each on 16 vCPUs (AMD EPYC, Intel Xeon).", "optB88-vdW single point on a slab, with a search for lower electronic states, 2 runs (64 to 83 atoms): 158 to 191 s each on 16 vCPUs (AMD EPYC).", "RPBE single point on a slab, with a search for lower electronic states, 2 runs (64 to 83 atoms): 150 to 316 s each on 16 vCPUs (AMD EPYC, Intel Xeon).", "rev-vdW-DF2 force constants of an adsorbate by finite differences in the DFT code, 4 runs (83 atoms): 847 to 1,298 s each on 16 vCPUs (AMD EPYC, Intel Xeon)."]}